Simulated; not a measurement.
{"formula": "NaYTe4O10", "space_group": "P4_2/nbc", "property": "relaxed structure and ground state", "method": {"name": "r²SCAN", "program": "dft", "spin_orbit_shift_from": {"band gap": "r²SCAN+SOC", "formation energy": "r²SCAN+SOC"}, "in_general": "The crystal is relaxed with density functional theory in a plane-wave PAW code, using r²SCAN, a meta-GGA functional, with spin. DFT starts from a learned potential's guess (PET-MAD or PET-OMat) where that lies near the starting structure, and from the starting structure too where the guess goes far. A few collinear magnetic orders are tried wherever a moment survives, and the relaxation keeps the starting symmetry unless such an order lowers it. All this is at 0 K, for perfectly ordered crystals, without zero-point energy, spin–orbit coupling, a Hubbard U or long-range dispersion forces."}, "values": {"volume_Å3_per_atom": 16.95, "density_g_per_cm3": 4.79, "formation_energy_eV_per_atom": -1.69, "cohesive_energy_eV_per_atom": 4.36, "band_gap_eV": 3.74, "least_direct_gap_eV": 3.74, "formation_energy_with_spin_orbit_eV_per_atom": -1.676, "band_gap_with_spin_orbit_eV": 3.7, "magnetic_order": "none"}, "structure": {"origin_choice": 2, "cell": {"a": 8.987, "c": 13.429}, "sites": [["Na", "4c", 0.25, 0.25, 0.25], ["Y", "4a", 0.25, 0.25, 0], ["Te", "16k", 0.0343, 0.5574, 0.1208], ["O", "8j", 0.5473, 0.5473, 0.25], ["O", "16k", 0.0299, 0.1245, 0.9477], ["O", "16k", 0.0936, 0.1695, 0.3716]], "relaxed_in": "r²SCAN", "starting_structure": "a measured one from the Crystallography Open Database", "before_relaxation": {"space_group": "P4_2/nbc", "origin_choice": 2, "cell": {"a": 8.934, "c": 13.485}, "sites": [["Na", "4c", 0.25, 0.25, 0.25], ["Y", "4a", 0.25, 0.25, 0], ["Te", "16k", 0.0348, 0.5557, 0.1218], ["O", "8j", 0.5466, 0.5466, 0.25], ["O", "16k", 0.03, 0.1254, 0.9464], ["O", "16k", 0.0924, 0.1694, 0.3716]]}}, "measured": ["Measured at 298 K: a = 8.934 Å and c = 13.485 Å (Kim et al., Inorganic Chemistry, 2014; COD 4341953). The relaxed volume is 0.8% larger. In the measured cell, the relaxed fractional coordinates put every atom within 0.03 Å of its measured place."], "notes_on_the_results": {"notes": ["Relaxed NaYTe₄O₁₀: space group P4_2/nbc, 64 atoms in the primitive cell, 16.95 Å³ per atom, 4.79 g/cm³", "Neighbours: Na has 6 O (4 at 2.27 and 2 at 2.58 Å). Y has 8 O (4 at 2.34 and 4 at 2.38 Å). Te has 4 O (3 at 1.86 to 1.98 and 1 at 2.47 Å) [TeO₃ trigonal pyramid]. O1 has 2 Te at 1.98 Å (136° apart) and 1 Na at 2.58 Å. O2 has 2 Te at 1.88 and 2.47 Å and 1 Y at 2.38 Å. O3 has 1 Te at 1.86 Å, 1 Na at 2.27 Å and 1 Y at 2.34 Å. The shortest Na–Y distance is 3.36 Å.", "Formation energy: −1.690 eV per atom, from bcc Na (space group Im-3m), hcp Y (space group P6_3/mmc, ferromagnetic in r²SCAN, unlike the real metal; the moments lower it by about 40 meV per atom), trigonal Te (space group P3_121) and O₂ molecules.", "Magnetism: no moments survive from a start with parallel spins.", "Band gap (r²SCAN): 3.74 eV, direct, at Γ. The valence bands are as high at a point near k = (0, 0, 0.22), to within 0.01 eV. Here k is in the reciprocal axes of the conventional cell.", "Band gap in r²SCAN, with spin–orbit coupling: 3.70 eV, against 3.74 eV without it. With it the gap is direct, or nearly so.", "In r²SCAN the coupling raises the formation energy by 0.014 eV per atom, to −1.676."]}, "run_times": {"this_calculation": ["The learned potential PET-MAD, first guess at the structure, which DFT may not use (64 atoms): 19 s on 4 vCPUs (AMD EPYC).", "r²SCAN single point, 2 runs (64 atoms): 17 s (36 k-points) and 24 s (8 k-points, spin-polarised) on 16 vCPUs (AMD EPYC).", "r²SCAN single point (64 atoms, 8 k-points): 25 s on 4 vCPUs (AMD EPYC).", "r²SCAN relaxation (64 atoms, 8 k-points, 6 steps): 27 s on 16 vCPUs (AMD EPYC).", "r²SCAN single point with band energies, 2 runs (64 atoms, 8 k-points): 26 s (bands at 14 k-points) and 57 s (bands at 46 k-points) on 16 vCPUs.", "r²SCAN+SOC single point with band energies (64 atoms, 8 k-points, bands at 12 k-points): 91 s on 16 vCPUs (Intel Xeon).", "Together these used 67 vCPU-minutes."]}}